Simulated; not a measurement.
{"formula": "C13H9NO4", "space_group": "P-1", "property": "band gap", "method": {"name": "HSE06, without phonons or spin–orbit coupling, but for the values that name the coupling", "program": "dft", "known_error": ""}, "notes": ["Coordinates of k are in the reciprocal axes of the conventional cell."], "values": {"band_gap_eV": 1.59, "gap_type": "indirect", "valence_top_at": "zone-boundary point k = (0.5, 0, 0.5)", "conduction_bottom_at": "zone-boundary point k = (0, 0, 0.5)", "least_direct_gap_eV": 1.62, "least_direct_gap_at": "zone-boundary point k = (0.5, 0, 0.5)", "band_gap_with_spin_orbit_eV": 1.59}, "structure": {"cell": {"a": 6.867, "b": 8.591, "c": 9.353, "alpha": 68.68, "beta": 79.23, "gamma": 75.98}, "sites": [["C", "2i", 0.0145, 0.3533, 0.2248], ["C", "2i", 0.0164, 0.7728, 0.4527], ["C", "2i", 0.0303, 0.8393, 0.2908], ["C", "2i", 0.1354, 0.3237, 0.4618], ["C", "2i", 0.1355, 0.7384, 0.6934], ["C", "2i", 0.1493, 0.3841, 0.3017], ["C", "2i", 0.1544, 0.8053, 0.5283], ["C", "2i", 0.1708, 0.9369, 0.2049], ["C", "2i", 0.2356, 0.29, 0.7041], ["C", "2i", 0.2613, 0.3551, 0.5482], ["C", "2i", 0.2691, 0.6997, 0.9227], ["C", "2i", 0.2998, 0.9035, 0.4405], ["C", "2i", 0.3056, 0.9685, 0.2821], ["H", "2i", 0.0327, 0.3964, 0.1001], ["H", "2i", 0.1244, 0.7439, 0.9813], ["H", "2i", 0.1755, 0.9899, 0.0803], ["H", "2i", 0.2665, 0.4553, 0.2371], ["H", "2i", 0.2995, 0.5609, 0.9561], ["H", "2i", 0.3758, 0.4314, 0.4919], ["H", "2i", 0.3904, 0.74, 0.952], ["H", "2i", 0.4046, 0.9271, 0.4996], ["H", "2i", 0.4151, 0.0467, 0.2144], ["O", "2i", 0.1007, 0.1903, 0.7882], ["O", "2i", 0.2696, 0.7739, 0.7587], ["O", "2i", 0.3158, 0.2562, 0.9403], ["O", "2i", 0.4779, 0.4129, 0.7356], ["N", "2i", 0.35, 0.3214, 0.7982]], "relaxed_in": "r²SCAN+rVV10", "starting_structure": "a measured one from the Crystallography Open Database"}, "ground_state": {"method": "r²SCAN+rVV10", "program": "dft", "energy_above_hull_meV_per_atom": 372, "band_gap_eV": 1.05, "magnetic_order": "none"}, "notes_on_the_results": {"notes": ["Spin–orbit coupling doesn't change the gap in r²SCAN on this structure, and so is taken not to change HSE06's.", "The remaining notes are on the crystal's structure and ground state.", "Its volume ends 7% smaller than in the measured structure from which it began. The calculation leaves out thermal and zero-point expansion."]}, "run_times": {"this_property": ["HSE06 single point with band energies (54 atoms, 36 k-points, bands at 6 k-points): 28 s on 32 vCPUs (AMD EPYC).", "r²SCAN single point, 2 runs (54 atoms): 12 s (24 k-points) and 32 s (90 k-points) on 16 vCPUs (Intel Xeon).", "r²SCAN single point with band energies, 2 runs (54 atoms, 24 k-points): 14 s (bands at 24 k-points) and 47 s (bands at 93 k-points) on 16 vCPUs (Intel Xeon).", "r²SCAN+SOC single point with band energies (54 atoms, 24 k-points, with a search for the band edges over many further k-points): 34 s on 16 vCPUs (Intel Xeon).", "Together these used 52 vCPU-minutes.", "Of these, the runs added for a study of the band edges with spin–orbit coupling (methods run: r²SCAN, r²SCAN+SOC) used 37 vCPU-minutes.", "A calculation may also rest on runs that weren't added for it."]}}